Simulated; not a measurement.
{"formula": "KNa2NpO5", "space_group": "Immm", "property": "band gap", "method": {"name": "HSE06, without phonons or spin–orbit coupling, but for the values that name the coupling", "program": "dft", "known_error": "In our three tests on gaps that end in an empty f level, HSE06 without spin–orbit coupling lay 0 to 1.1 eV above the measured optical gap."}, "notes": ["The change that spin–orbit coupling makes to the gap is from HSE06 made self-consistent with it.", "Coordinates of k are in the reciprocal axes of the conventional cell."], "values": {"band_gap_eV": 3.18, "gap_type": "indirect", "valence_top_at": "Γ", "conduction_bottom_at": "zone-boundary point k = (0.5, 0, 0.5)", "least_direct_gap_eV": 3.24, "least_direct_gap_at": "Γ", "band_gap_with_spin_orbit_eV": 2.66, "least_direct_gap_with_spin_orbit_eV": 2.82}, "structure": {"cell": {"a": 4.331, "b": 5.94, "c": 10.871}, "sites": [["K", "2a", 0, 0, 0], ["Na", "4j", 0.5, 0, 0.2763], ["Np", "2c", 0.5, 0.5, 0], ["O", "2d", 0.5, 0, 0.5], ["O", "8l", 0, 0.2266, 0.3723]], "relaxed_in": "r²SCAN", "starting_structure": "a calculated one from the Alexandria database"}, "ground_state": {"method": "r²SCAN", "program": "dft", "energy_above_hull_meV_per_atom": 39, "band_gap_eV": 1.37, "band_gap_with_spin_orbit_eV": 1.0, "magnetic_order": "none"}, "run_times": {"this_property": ["HSE06 single point with band energies, 2 runs (9 atoms): 13 s (32 k-points, bands at 2 k-points) and 51 s (135 k-points, bands at 6 k-points) on 16 vCPUs (AMD EPYC).", "HSE06+SOC single point with band energies (9 atoms, 32 k-points, bands at 2 k-points): 56 s on 16 vCPUs (AMD EPYC).", "Together these used 32 vCPU-minutes."]}}